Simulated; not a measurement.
{"formula": "Ge5F12", "space_group": "P2_1/c", "property": "relaxed structure and formation energy", "method": {"name": "r²SCAN", "program": "dft", "known_error": "On layered and molecular crystals in our tests, it missed measured formation enthalpies by 0.09 eV per atom on average, and without dispersion forces made volumes 4% too large. Its competing phases and elements may have used any of our builds. Put on one zero, their energies agreed within 0.13 meV per atom in nine of ten, but about one magnetic run in fifty ended in another state."}, "notes": ["The hull is built from a list of measured and predicted phases of these elements, in the same method. Most of those were relaxed by a learned potential and then loosely by DFT, which in a few left the potential's cell as it was.", "A label such as Ge1 counts that element's sites, in the structure's order.", "The formation energy is relative to diamond Ge and F₂ molecules.", "Our list of phases has no other structure of this formula, so none was compared.", "The gap of a halide in r²SCAN is typically 25 to 35% too narrow, by our tests."], "caution": "Some of these results are doubtful; see the notes after them.", "structure": {"cell": {"a": 8.447, "b": 7.688, "c": 7.903, "beta": 93.68}, "sites": [["Ge", "2a", 0, 0, 0], ["Ge", "4e", 0.2026, 0.0584, 0.6282], ["Ge", "4e", 0.3927, 0.6344, 0.6765], ["F", "4e", 0.0458, 0.1424, 0.1706], ["F", "4e", 0.1385, 0.6578, 0.5952], ["F", "4e", 0.1624, 0.0965, 0.8856], ["F", "4e", 0.3329, 0.567, 0.8811], ["F", "4e", 0.3473, 0.6247, 0.2324], ["F", "4e", 0.3717, 0.2045, 0.6664]], "relaxed_in": "r²SCAN", "before_relaxation": {"source": "a calculated one from the Open Quantum Materials Database", "space_group": "P2_1/c", "cell": {"a": 7.839, "b": 7.045, "c": 7.254, "beta": 92.53}, "sites": [["Ge", "2a", 0, 0, 0], ["Ge", "4e", 0.1891, 0.0644, 0.5844], ["Ge", "4e", 0.4296, 0.6361, 0.6593], ["F", "4e", 0.0403, 0.1119, 0.2176], ["F", "4e", 0.148, 0.6897, 0.5634], ["F", "4e", 0.178, 0.1322, 0.9087], ["F", "4e", 0.3347, 0.5346, 0.8804], ["F", "4e", 0.3506, 0.6104, 0.2395], ["F", "4e", 0.3848, 0.2299, 0.6475]]}}, "values": {"formation_energy_eV_per_atom": -2.316, "energy_above_hull_meV_per_atom": 0, "cohesive_energy_eV_per_atom": 4.08, "band_gap_eV": 5.01, "gap_is_direct": false, "least_direct_gap_eV": 5.06, "density_g_per_cm3": 3.83, "volume_Å3_per_atom": 15.06, "magnetic_order": "none", "dimensions_of_bonding": 2, "is_polar": false, "nearest_neighbours_Å": {"Ge–F": 1.76}, "neighbours": {"Ge1": "6 F (2 at 1.76, 2 at 1.81 and 2 at 1.85 Å) [GeF₆ octahedron]", "Ge2": "4 F (3 at 1.83 to 2.10 and 1 at 2.50 Å) [GeF₄, all to one side, with angles of 76 to 156°; 1 more F at 2.69 Å]", "Ge3": "4 F (2 at 1.80 to 1.95 and 2 at 2.21 to 2.34 Å, the nearest two 90° apart) [GeF₄, all to one side, with angles of 78 to 156°]", "F1": "1 Ge at 1.76 Å", "F2, F3 and F6": "2 Ge (1 at 1.81 to 1.85 and 1 at 2.10 to 2.34 Å) (125 to 131° apart)", "F4": "2 Ge at 1.80 and 2.50 Å (168° apart)", "F5": "2 Ge at 1.95 and 2.01 Å (134° apart)"}, "shortest_distances_of_other_pairs_Å": {"Ge–Ge": 3.52}, "lowest_mixture_of_other_formulas": [{"formula": "Ge3F8", "space_group": "P2_1/c", "share_of_atoms": 0.971, "formation_energy_eV_per_atom": -2.385, "structure_is_from": "the Materials Project"}, {"formula": "Ge", "share_of_atoms": 0.029}], "energy_above_that_mixture_meV_per_atom": -1}, "measured": ["Measured at an unlisted temperature: a = 8.536 Å, b = 7.570 Å, c = 7.969 Å and β = 93.03° (Taylor and Wilson, Journal of the American Chemical Society 95, 1834, 1973; COD 4123956). The relaxed volume is 0.4% smaller. In the measured cell, the relaxed fractional coordinates put every atom within 0.15 Å of its measured place. One Ge atom's 6 nearest F in the measured crystal lie at a mean of 1.75 Å, and in the relaxed one the same atoms lie at a mean of 1.81 Å. Either the calculation or the measurement may be at fault, since published coordinates are often much less sure than the cell.", "Measured: volume 15.12 Å³/atom (diffraction)."], "notes_on_the_results": {"notes": ["DFT reaches this structure both by itself and after a learned potential has taken the relaxation's first steps. No distortion of lower symmetry was looked for, except any that an order of spins or orbitals brings, so the crystal may be unstable against one.", "The crystal's relaxation moved far from the starting structure.", "Through its 6 F, Ge1 shares corners with 4 Ge (Ge–F–Ge 126 to 131°). Through their 4 F, Ge2 and Ge3 each share corners with 4 Ge (Ge–F–Ge 125 to 168°).", "The strongest bonds, judged by their lengths, form layers, and the shortest contact between those is Ge–F at 2.34 Å.", "The relaxed crystal is itself among the listed phases, one from the Materials Project, and the Materials Project or the COD lists a sample in its space group.", "No moments survive from a start with parallel spins.", "The band gap is indirect, from a point near k = (0.39, 0, −0.52) to a point near k = (0.19, 0.4, −0.49). The least direct gap lies at a point near k = (0.29, 0.37, −0.5). Here k is in the reciprocal axes of the conventional cell."]}, "run_times": {"relaxation_and_ground_state": ["The learned potential PET-MAD, first guess at the structure, which DFT may not use (34 atoms): 12 s on 4 vCPUs (AMD EPYC).", "r²SCAN single point, 2 runs (34 atoms, spin-polarised): 15 s (3×3×3 k-mesh) and 32 s (36 k-points) on 16 vCPUs (Intel Xeon).", "r²SCAN relaxation, 4 runs (34 atoms): from 16 s (12 k-points, 8 steps) to 27 s (90 k-points, 2 steps) on 16 vCPUs (Intel Xeon), summing to 90 s.", "r²SCAN single point with band energies, 4 runs (34 atoms, 3×3×3 k-mesh): from 14 s (bands at 17 k-points) to 56 s (bands at 71 k-points) on 16 vCPUs (Intel Xeon), summing to 1.9 min.", "Together these used 69 vCPU-minutes."]}}